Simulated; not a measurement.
{"formula": "Ba2NiWO6", "space_group": "Fm-3m", "property": "sound speeds, the Debye temperature, and rough estimates of the thermal conductivity", "method": {"name": "Christoffel's equation for sound, starting from the crystal as relaxed in PBE+D3", "program": "dft", "run_in": "PBE+D3", "by_quantity": ["Debye temperature, longitudinal speed of sound, transverse speed of sound: PBE+D3, from the elastic constants"], "in_general": "The elastic constants, from strained cells in the ground state's own method, give the speeds and the Debye temperature. Cahill's model gives the conductivity of a glass, and Slack's formula a rough one for the crystal, with no scattering calculated and the anharmonicity guessed from Poisson's ratio. In our test on 51 measured crystals, with r²SCAN's elastic constants, Slack's was typically off by a factor of 2.6, either way. The ground state's own program gives the stresses. Our own scripts fit the elastic constants to them, and apply the published formulas."}, "values": {"longitudinal_sound_speed_of_a_polycrystal_in_km/s": 5.44, "shear_sound_speed_of_a_polycrystal_in_km/s": 3.01, "Debye_mean_of_the_sound_speeds_in_km/s": 3.34, "highest_sound_speed_in_any_direction_in_km/s": 5.65, "lowest_sound_speed_in_any_direction_in_km/s": 2.64, "acoustic_impedance_of_a_polycrystal_in_MRayl": 42.2, "Debye_temperature_from_the_elastic_constants_in_K": 421, "least_lattice_thermal_conductivity_at_300_K_by_Cahill's_model_in_W/(m_K)": 1.01, "lattice_thermal_conductivity_at_300_K_by_Slack's_formula_in_W/(m_K)": 8.9}, "structure": {"cell": {"a": 8.07}, "sites": [["Ba", "8c", 0.25, 0.25, 0.25], ["Ni", "4a", 0, 0, 0], ["W", "4b", 0.5, 0.5, 0.5], ["O", "24e", 0.2599, 0, 0]], "relaxed_in": "PBE+D3", "starting_structure": "a measured one from the Crystallography Open Database"}, "notes_on_the_results": {"notes": ["Sound, from the elastic constants by the DFT code's PBE+D3: in a polycrystal 5.44 km/s lengthwise and 3.01 in shear, from a bulk modulus of 136 GPa, a shear modulus of 70.1 GPa and a density of 7.75 g/cm³. Its acoustic impedance is 42.2 MRayl.", "The three waves' speeds in km/s are 5.18, 3.28 and 3.28 along a. Over all directions they range from 2.64 to 5.65.", "Debye temperature: 421 K, from a mean speed of 3.34 km/s, which is over the single crystal's directions and weights the slowest waves most.", "Cahill's model gives 1.01 W/(m K) at 300 K for the conductivity that its lattice would have as a glass, which is roughly the least that it could have.", "Slack's formula gives 8.9 W/(m K) at 300 K, for 10 atoms in the primitive cell and a Grüneisen parameter of 1.66, which is only guessed from Poisson's ratio, 0.28. No scattering of phonons was calculated."]}, "run_times": {"this_calculation": ["PBE+D3 relaxation in a fixed cell for the elastic constants, 5 runs (20 atoms, 108 k-points, spin-polarised): from 10 s (3 steps) to 32 s (4 steps) on 16 vCPUs (AMD EPYC), summing to 93 s."]}}